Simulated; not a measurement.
{"formula": "BaAgCdCl6", "space_group": "C2", "property": "orbital make-up of the electronic states", "method": {"name": "r²SCAN+rVV10, with Löwdin's projections of the states", "program": "our DFT code", "known_error": "In our tests on 61 crystals, our DFT code and VASP agreed within 0.05 eV on a centre and 1 point on a share nine times in ten, but another choice of orbitals often changes a share by 10 to 60% of itself, and typically moves a centre by 0.1 eV, or by 0.3 for an early metal's d and 0.7 for a metal's p."}, "notes": ["Our DFT code projects the states on free atoms' orbitals, made orthogonal by Löwdin's method, and our own script averages over energy, so counts and shares are approximate.", "A shell's centre is the mean energy of the middle 80% of its filled states, over all its element's atoms, and its marks are the means around their 10% and 90% points. Its count includes its share of the bonds, so a formally empty shell has one too.", "In our tests against measurement (in arXiv:1505.05245 and arXiv:2007.11150), r²SCAN put the d states of Zn and Cd 1.6 to 3.2 eV too high.", "Energies are from the valence-band top, and states are counted down to −12 eV, or −17 for Ba 5p, Cd 4d and Cl 3p. A shell may have gaps between its marks, so its centre is a mean and needn't be a level. Weight in a distant band can pull a mark far out, and the centre too.", "The shares of the highest filled and the lowest empty state are means over any states that are degenerate with them. Those within 0.3 eV can differ, since a flatter band nearby can outweigh that state.", "The rest of the states lies in shells that aren't named, such as most elements' outer s, or in no orbital, as between the atoms. Most metals' empty p shells aren't projected on, so their neighbours' counts and shares take in part of that weight.", "The empty d shell of Ba is projected on for the shares, and not for the counts.", "The d shell of Ba is wide enough to take in part of the neighbours' states, so its weight in the filled states can be too high.", "These states are calculated without spin–orbit coupling, which would split Ba 5p.", "The remaining notes are on the crystal's structure and ground state.", "Without a U, the gap in r²SCAN+rVV10 of a compound with moments on an open d shell can be several times too narrow.", "r²SCAN+rVV10 can choose the wrong magnetic order, or give one to a crystal that really has none."], "caution": "The crystal's structure or ground state is in some doubt; see the notes after the results.", "values": {"filled_shells": {"Ag 4d": {"electrons_per_atom": 9.5, "centre_eV": -3.08, "lower_mark_eV": -4.5, "upper_mark_eV": -1.0}, "Ba 5p": {"electrons_per_atom": 6.0, "centre_eV": -11.32, "lower_mark_eV": -11.7, "upper_mark_eV": -11.3}, "Cd 4d": {"electrons_per_atom": 10.0, "centre_eV": -6.97, "lower_mark_eV": -7.1, "upper_mark_eV": -6.4}, "Cl 3p": {"electrons_per_atom": 5.7, "centre_eV": -1.93, "lower_mark_eV": -3.9, "upper_mark_eV": -0.8}}, "shares_within_0.3_eV_of_the_valence_band_top_percent": {"Cl 3p": 70, "Ag 4d": 27, "Ba 5d": 1, "the rest": 2}, "shares_within_0.3_eV_of_the_conduction_band_bottom_percent": {"Cl 3p": 59, "Ag 4d": 37, "Ba 5d": 2, "the rest": 3}, "shares_of_the_highest_filled_state_percent": {"Cl 3p": 71, "Ag 4d": 26, "Ba 5d": 1, "the rest": 2}, "shares_of_the_lowest_empty_state_percent": {"Cl 3p": 58, "Ag 4d": 37, "Ba 5d": 2, "the rest": 3}}, "structure": {"cell": {"a": 7.073, "b": 11.049, "c": 6.62, "beta": 94.91}, "sites": [["Ag", "2a", 0, 0, 0], ["Ba", "2b", 0, 0.6789, 0.5], ["Cd", "2a", 0, 0.3493, 0], ["Cl", "4c", 0.1246, 0.1623, 0.2292], ["Cl", "4c", 0.1846, 0.4819, 0.26], ["Cl", "4c", 0.1869, 0.8468, 0.2015]], "relaxed_in": "r²SCAN+rVV10", "starting_structure": "a calculated one from the Alexandria database"}, "ground_state": {"method": "r²SCAN+rVV10", "program": "our DFT code", "energy_above_hull_meV_per_atom": 66, "magnetic_order": "antiferromagnetic", "kind_of_order_is_decided_in_this_method": false}, "notes_on_the_results": {"notes": ["The highest energy at which Ba 5p holds most of the states is −11.27 eV, and the next band begins 4.15 eV above that.", "The remaining notes are on the crystal's structure and ground state.", "The magnetic order is undecided, since the lowest states are too close to rank with confidence.", "The gap depends on the order: in r²SCAN+rVV10 and on the same k-points, another state, with a net moment of 1.0 μB per formula unit, has a gap that is 0.09 eV narrower."]}, "run_times": {"this_property": ["Our DFT code, r²SCAN+rVV10 single point with density of states, 2 runs (18 atoms, 75 k-points, 500-point k-mesh for the density of states, spin-polarised): 3.0 to 3.6 min each on 16 vCPUs (Intel Xeon).", "Of these, the runs added for the analysis of the shells (methods run: r²SCAN+rVV10) used 49 vCPU-minutes.", "Of these, the runs added for the analysis of the band edges (methods run: r²SCAN+rVV10) used 58 vCPU-minutes.", "A calculation may also rest on runs that weren't added for it."]}}